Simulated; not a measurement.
{"formula": "HgBeS2", "space_group": "I-42d", "property": "point defect", "of": {"defect": "Cl on S's site"}, "method": {"name": "HSE06 supercell at one k-point, with the atoms held where r²SCAN left them after a search in PBEsol, and corrected for its size", "program": "VASP 6.6.1, with our DFT code for the band gap and the permittivities, and pydefect 0.10.1 for the correction"}, "notes": ["Charges from +1 to −1 were calculated, in a supercell of 48 atoms whose images lie 10.1 Å apart. There, at one mean-value k-point, away from Γ, VASP relaxed eleven defect structures with PBEsol, and then, with r²SCAN, the best at each charge that the defect held. A relaxation stops, often at its first step in the second functional, once it is predicted to gain under 4 meV more in the first or 8 meV in the second, and that gain is counted. One that runs out of steps may have up to 50 meV left. The size correction (after Kumagai and Oba) uses a static permittivity of 12.8 to 19.1 by axis.", "VASP then ran HSE06 on four of the defect's structures and on the perfect cell, with the atoms held. Those are the states that were stable in r²SCAN or might become so, and the hybrid hasn't tested any other charge. The valence-band top is the perfect cell's highest level, moved by r²SCAN's step from its k-point to the true top, and the gap of 2.5 eV is HSE06's by our DFT code. These values leave out spin–orbit coupling, which hardly changes the ground state's gap.", "Only the nearest neighbours are listed, so longer bonds may be left out.", "The remaining notes are on the crystal's structure and ground state.", "The gap in r²SCAN is typically 20 to 30% too narrow, by our tests."], "caution": "Some of these results are doubtful; see the notes after them.", "values": {"host_band_gap_eV": 2.5, "stable_charges": [1, -1], "further_charges_may_be_stable": true, "transition_levels": [{"charges": "+1/-1", "above_valence_band_eV": 2.4, "below_conduction_band_eV": 0.1}]}, "structure": {"cell": {"a": 5.481, "c": 10.228}, "sites": [["Hg", "4a", 0, 0, 0], ["Be", "4b", 0, 0, 0.5], ["S", "8d", 0.3182, 0.25, 0.125]], "relaxed_in": "r²SCAN", "starting_structure": "a calculated one from the Alexandria database"}, "ground_state": {"method": "r²SCAN", "program": "our DFT code", "energy_above_hull_meV_per_atom": 45, "magnetic_order": "none"}, "notes_on_the_results": {"notes": ["As the Fermi level rises through the gap, the defect's charge goes from +1 to −1. (+1/−1) lies 2.40 eV above the valence-band top and 0.10 eV below the conduction-band bottom. It takes more than one electron at once, but there the charge 0 lies 0.08 eV higher by a hydrogen-like estimate, so near that a negative U isn't shown.", "Counting from the valence-band top, the study from r²SCAN's energies, in the same gap, has (+1/−1) at 2.30 eV.", "At a charge of +1, it has 2 Be at 2.18 Å and 1 Hg at 3.01 Å, where S had 2 Be at 2.12 Å and 2 Hg at 2.56 Å (of which 1 Hg is now 3.05 Å away). At a charge of −1, it has 2 Be at 2.07 Å, where S had 2 Be at 2.12 Å and 2 Hg at 2.56 Å (of which 2 Hg are now 2.95 to 3.02 Å away), and lies 0.8 Å off the site.", "The level (+1/−1) lies so near the conduction-band bottom that the charge −1 may not be stable. HSE06 often makes so wide a gap too narrow, by a few tenths of an eV or, in the widest, by over 2 eV, so levels may lie further from one edge or both than is given, and one just inside the true gap may be missed."], "on_the_method": {"known_error": "Twenty donors' levels were 0.13 eV from measured ones on average, but the eight deeper than 0.1 eV were 0.3 off and the worst 1.2."}}, "run_times": {"this_property": ["Our DFT code, r²SCAN single point (8 atoms, 75 k-points): 5 s on 4 vCPUs (Intel Xeon).", "Our DFT code, HSE06 single point with band energies (8 atoms, 75 k-points, bands at 1 k-point): 31 s on 16 vCPUs (Intel Xeon).", "Our DFT code, r²SCAN single point with band energies (8 atoms, 147 k-points, bands at 4 k-points): 4 s on 4 vCPUs (AMD EPYC 9R45).", "Our DFT code, r²SCAN DFPT Γ-point phonons, permittivity and Born charges with their ground state (8 atoms, 5×5×5 k-mesh, further k-points of its own for the field's response): 23 s on 16 vCPUs (AMD EPYC).", "Our DFT code, r²SCAN DFPT Γ-point phonons with their ground state (8 atoms, 432 k-points): 28 s on 16 vCPUs (AMD EPYC).", "pydefect, finite-size charge corrections, 18 runs: 1 to 4 s each on 4 vCPUs, summing to 30 s.", "Its runs, timed or not, include those on the perfect crystal, and the semilocal search for the defect's structures."]}}